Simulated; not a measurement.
{"formula": "Sr7GeN6", "space_group": "Pbcn", "property": "point defect", "of": {"defect": "Li on Sr's site", "site": ["Sr", "8d", 0.0383, 0.2367, 0.5211]}, "method": {"name": "r²SCAN supercell at one k-point, searched from several starting structures in PBEsol, corrected for its size, and set against HSE06's band edges", "program": "VASP 6.6.1, with our DFT code for the band edges and the permittivity, and pydefect 0.10.1 for the correction", "known_error": "Twenty-four acceptors' levels were 0.26 eV from measured ones on average, and mostly too deep, and localised holes were up to 0.8 eV too deep; formation energies were 0.5 eV off for Schottky and Frenkel pairs, nearly all in halides, and a like calculation of neutral oxygen vacancies was 0.8 eV off."}, "notes": ["Aligned by the mean electrostatic potential, HSE06's valence-band top lies 0.53 eV below r²SCAN's, and its conduction-band bottom 0.03 eV below r²SCAN's, whose gap is 1.65 eV with the supercell's settings. Unless it is said below, a deep level stays put while those edges move, so its depth changes by that edge's shift.", "Only the nearest neighbours are listed, so longer bonds may be left out.", "The remaining notes are on the crystal's structure and ground state.", "The gap in r²SCAN is typically 20 to 30% too narrow, by our tests."], "caution": "Some of these results are doubtful; see the notes after them.", "values": {"host_band_gap_eV": 2.15, "stable_charges": [0, -1], "further_charges_may_be_stable": true, "transition_levels": [{"charges": "0/-1", "above_valence_band_eV": 0.48, "below_conduction_band_eV": 1.68, "kind": "hole localised at the defect"}], "formation_energy_with_fermi_level_at_valence_band_top_eV": {"+2": 1.96, "+1": 2.45, "0": 1.96, "-1": 2.44}, "formation_energy_with_fermi_level_in_mid_gap_eV": 1.36, "growth_for_these_energies": {"chemical_potentials_from_elements_at_0_K_eV": {"Li": -0.34, "Sr": -0.54}, "in_equilibrium_with": ["solid Sr₂N from the Materials Project", "solid Sr₃GeN₃ from OQMD", "solid Li₄Sr₃Ge₂N₆ from the Materials Project"]}, "unpaired_electrons": {"0": 1, "-1": 0}, "capture_of_a_carrier": {"charge_before": 0, "captures": "electron", "zero_phonon_line_eV": 1.67, "relaxation_energy_eV": 0.41, "mean_phonon_energy_meV": 44, "huang_rhys_factor": 9.3, "classical_barrier_to_nonradiative_capture_eV": 0.99, "emission_peak_if_radiative_eV": 1.27, "emission_width_at_300_K_eV": 0.38}}, "structure": {"cell": {"a": 11.555, "b": 6.565, "c": 13.832}, "sites": [["Sr", "4c", 0, 0.0624, 0.25], ["Sr", "8d", 0.0383, 0.2367, 0.5211], ["Sr", "8d", 0.205, 0.3914, 0.1228], ["Sr", "8d", 0.2253, 0.3555, 0.8741], ["Ge", "4c", 0, 0.5725, 0.25], ["N", "8d", 0.0448, 0.4043, 0.3559], ["N", "8d", 0.1264, 0.2572, 0.7091], ["N", "8d", 0.1661, 0.0945, 0.9975]], "relaxed_in": "r²SCAN", "starting_structure": "a measured one from the Crystallography Open Database"}, "ground_state": {"method": "r²SCAN", "program": "our DFT code", "energy_above_hull_meV_per_atom": 0, "magnetic_order": "none"}, "notes_on_the_results": {"notes": ["Charges from +3 to −1 were calculated, in a supercell of 112 atoms whose images lie 13.1 Å apart. There, at one mean-value k-point, away from Γ, VASP relaxed 16 defect structures with PBEsol, and then, with r²SCAN, the best at each charge that the defect held. A relaxation stops, often at its first step in the second functional, once it is predicted to gain under 4 meV more in the first or 8 meV in the second, and that gain is counted. One that runs out of steps may have up to 50 meV left. The size correction (after Kumagai and Oba) uses a static permittivity of 17 to 20 by axis. Of three sites it is on the one that is lowest at a charge of −1, by 0.14 and 0.15 eV in PBEsol. Its other charges were started only there, and on another site its levels may differ. Of the four sites that Sr has, only three were calculated.", "At the level (0/−1) the hole is localised on a single N (one with 1 Li and 5 Sr neighbours). Its energy is taken from the orbital that it empties, in the distorted cell with that orbital filled, since r²SCAN would spread it out, and moves with the valence-band top from r²SCAN to HSE06. It isn't known whether the defect can turn positive, since no starting structure put a second hole into the first one's distortion.", "At a charge of −1, it has 3 N at 2.06 to 2.76 Å, where Sr had 5 N at 2.54 to 3.06 Å (of which 2 N are now 3.64 to 3.78 Å away), and lies 0.7 Å off the site. At a charge of 0 the defect has the localised hole. 62% of its orbital is on one N, with 9% on one Sr nearby. The N's bond to Li, of 2.18 Å, lengthens by 0.13 Å, and its 5 bonds to Sr, of 2.49 to 2.71 Å, change by between −0.03 and +0.10 Å.", "At a charge of +1 it or the atoms near it can rearrange, but the best such structure that was found misses being stable by 0.49 eV where it comes nearest: it has 3 N at 2.21 to 2.71 Å, where Sr had 5 N at 2.54 to 3.06 Å (of which 2 N are now 3.43 to 3.79 Å away), and lies 0.5 Å off the site, and one N atom has moved 1.1 Å off its site.", "By these energies the crystal can't form from N₂ at 1000 K and 1 bar (−1.03 eV for N), so the growth that needs the least of that gas is taken, whether or not it is the best.", "At a charge of 0 the defect can capture an electron from the conduction-band bottom, which frees 1.67 eV. The atoms then move, by 2.4 amu^½ Å in mass-weighted distance, and give 0.41 eV to phonons, so the emission peaks at 1.27 eV. Of that relaxation, 0.16 eV is the correction for the cell's size, mostly for the ions' polarisation beyond it. The motion and its forces are only those within the cell. By the forces that set off that motion, the phonons' mean energy is 44 meV, and so the Huang–Rhys factor is 9.3. That makes the band 0.31 eV wide at half its height in the cold, and 0.38 eV at 300 K. The two states' parabolas cross 0.99 eV up, which is the classical barrier to capture without light. Any error in HSE06's gap passes into these energies. Stiff modes rule the phonons' mean energy, so the Huang–Rhys factor is a lower bound. In our tests in GaN, this method's emission peaks were 0.15 to 0.9 eV too low.", "By this method a hole also traps itself in the perfect crystal, by perhaps 0.23 eV, so no more than the rest of its depth binds it to the defect."]}, "run_times": {"this_property": ["Our DFT code, r²SCAN single point (56 atoms, 8 k-points): 30 s on 4 vCPUs (AMD EPYC).", "Our DFT code, HSE06 single point with band energies (56 atoms, 6 k-points, bands at 1 k-point): 3.9 min on 32 vCPUs (AMD EPYC).", "Our DFT code, r²SCAN single point with band energies (56 atoms, 45 k-points, bands at 4 k-points): 21 s on 16 vCPUs (AMD EPYC).", "Our DFT code, r²SCAN DFPT Γ-point phonons, permittivity and Born charges with their ground state (56 atoms, 16 k-points, further k-points of its own for the field's response): 6.5 min on 16 vCPUs (AMD EPYC).", "pydefect, finite-size charge corrections, 23 runs: 2 to 6 s each on 4 vCPUs (AMD EPYC), summing to 63 s.", "Its runs, timed or not, include those on the perfect crystal, and any on an element, but not those behind its hull of competing phases."]}}